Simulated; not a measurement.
{"step": "Al(CH3)2Cl2* + NiCl* → Al(CH3)Cl2* + Ni(CH3)Cl*", "face": "NiAl(110)", "about": "Part of a network of reactions for the thermal atomic layer deposition of NiAl on itself. The slab was cut from the crystal at rev-vdW-DF2's lattice (a = 2.881 Å), and is 6.2 Å thick, with its lowest 50% of atoms held and Al and Ni outermost. In rev-vdW-DF2 it had the lowest surface energy of 8 endings of 5 low-index faces that aren't polar, each in its smallest cell, at chemical potentials midway between those of the film's equilibria with its two neighbouring solids. In rev-vdW-DF2's tests of this slab with Cl, CO and an adatom, a finer k-mesh than the energies' moved an energy of adsorption by up to 0.02 eV (1.2%), a wider cell (where the site was the same) by 0.01 eV (1.1%), and more held layers by 0.04 eV (2.9%), where the percentages are of those energies' mean size.", "method": "Plane-wave PAW DFT in our DFT code. rev-vdW-DF2 made the structures and vibrations, from starts that learned potentials proposed, and r²SCAN+rVV10, optB88-vdW and RPBE are single points on those structures. optB88-vdW is close kin to rev-vdW-DF2, so their agreement shows little, and RPBE has no dispersion, so it binds large fragments too weakly. A star marks what is adsorbed. Each fragment is alone in its cell on a clean face, where a film that grows is crowded and rough. Energies are electronic, with no zero-point energy unless they say so. The slab is Al32Ni32, with its lowest 32 atoms held, in a cell of 0.94 nm² by 25 Å, with a dipole correction. Its k-mesh is 2×2 shifted for structures and 3×3 for energies, which are extrapolated from a Gaussian smearing of 0.2 eV. Each energy had a search for lower electronic states. rev-vdW-DF2's also tested for a magnet, and the other methods have spin only where it found one. Wavenumbers are with the slab held still, so by the reduced mass the stretch of a bond to one of its atoms is too low, by up to about half where that atom is much the lighter. Reactants and products are each at their lowest found, and apart, from runs that aren't among those timed here. Atoms count as bonded within 1.22 times the sum of their covalent radii plus 0.1 Å, and hollows of different stacking aren't told apart.", "search": "The learned potential PET-MAD began 18 scans and 40 guesses with the bonds half made, and refined the lowest, which it also tried at 24 other places. Another learned potential climbed from 32 copies of the lowest tops. DFT tried 3 of the lowest paths, and a lower one may exist. Moves between sites and conformers are taken to be faster than the step. One calculator jumped between all these structures, which is the likely cause of any warning on its trajectory's energy.", "known_errors": ["Against 15 barriers of small molecules on Ru, Rh, Ir and NiAl, derived from measurements (three are those of functionals that match molecular beams, one of them RPBE), the mean absolute error was 0.41 eV (46% of the mean size) in rev-vdW-DF2, 0.50 (55%) in r²SCAN+rVV10, 0.35 (39%) in optB88-vdW and 0.16 (18%) in RPBE. On average rev-vdW-DF2 put the 7 from the gas 0.56 eV (77%) too low, the 5 splittings on the surface 0.29 eV (31%) too low and the 3 recombinations 0.28 eV (22%) too high. In rev-vdW-DF2, 29 differences between them of over 0.2 eV (0.87 on average) were 58% off, and 86% had the right sign. So rev-vdW-DF2 missed our pass mark (0.2 eV and 25%, with differences under 50% off and 85% right in sign). RPBE met it. Trends between faces are barely tested. No measured case had a halogen, a precursor or a large ligand, or was on Mo or a silicide.", "In all 26 whole reactions that were checked against tabulated enthalpies (of metal halides, carbonyls and RuO₄), all four methods put the way from the gaseous precursor to the film too far uphill, by a mean 1.6 to 1.9 eV a molecule (47% to 57% of the mean size). Their spread doesn't show this error, and how it's shared among the steps is unknown.", "A random 162 steps were searched again on PET-MAD alone, about three times as hard and from another seed. In rev-vdW-DF2 its top was over 0.1 eV lower (about 14% of a typical barrier) in 24, and that much higher in 11. Only 10 of the lower ones were converged saddles that lead to the products, and those were at most 0.5 eV lower.", "As a test of the program alone, VASP made r²SCAN+rVV10 single points on the same structures for 1099 steps of smaller fragments without spin. Its barriers differed from our DFT code's by a mean 0.004 eV (0.6% of their mean size), and by at most 0.03."], "outcome": "On the lowest proposed path DFT couldn't converge this step's saddle, so the barrier is only an estimate, which may be too high or too low. The top is no stationary point: DFT relaxed it with its reacting coordinates held where PET-MAD's path was highest, and with springs on any other bond within the adsorbate that was about to part. Its distances from the slab were held too, as a first relaxation slid away from that point or was otherwise unsound. ", "reaction_energy_eV": {"rev-vdW-DF2": -0.66, "r²SCAN+rVV10": -0.87, "optB88-vdW": -0.52, "RPBE": -0.41, "range": "0.46 eV, 75% of their mean size (0.35 eV without RPBE)", "signs": "agree"}, "in_rev-vdW-DF2": {"apart": {"Al(CH3)2Cl2*": "Cl to 1 Al (×2)", "NiCl*": "Ni to 2 Al and 2 Ni; Cl to 1 Al", "Al(CH3)Cl2*": "Al to 2 Al and 1 Ni; Cl to 1 Al (×2)", "Ni(CH3)Cl*": "Ni to 2 Al and 2 Ni; C to 1 Al; Cl to 1 Al"}, "at_the_top": {"bonds_to_the_slab_Å": {"C2–Ni(s)": [2.06], "Ni12–Ni(s)": [2.32, 2.39], "Ni12–Al(s)": [2.51, 2.52], "Cl13–Ni(s)": [2.33]}, "own_bonds_Å": {"C2–H3": 1.17, "Al1–C6": 1.94, "Al1–Cl10": 2.11, "Al1–Cl11": 2.12, "C2–Ni12": 1.98, "H3–Ni12": 1.73, "Ni12–Cl13": 2.17}, "bader_charge_e": -1.07, "bader_charges_e": {"Al1": 2.29, "C2": -0.32, "C6": -0.74, "Cl10": -0.81, "Cl11": -0.82, "Ni12": -0.18, "Cl13": -0.51}, "work_function_eV": {"clean": 4.89, "with_it": 4.4}, "d_band_centre_of_the_bonded_atoms_when_clean_eV": -1.53, "largest_move_of_a_slab_atom_Å": 0.39, "wavenumbers_cm-1": "16i 14 19 22 32 41 65 77 118 123 139 142 156 168 174 178 254 280 339 395 479 535 658 678 705 722 764 1194 1271 1310 1401 1401 1432 2328 2888 2937 2963 3006 3027"}}, "run_times": ["a search for a fragment's poses with the learned potential PET-MAD (75 atoms): 398 s on 16 vCPUs (AMD EPYC).", "a search for a step's saddles with the learned potential PET-MAD (77 atoms): 2,253 s on 16 vCPUs (AMD EPYC).", "rev-vdW-DF2 search for a saddle and its ends in our DFT code, with the learned potential PET-MAD choosing the steps (77 atoms): 2,231 s on 16 vCPUs (AMD EPYC).", "rev-vdW-DF2 relaxation of a slab in our DFT code (64 atoms): 23 s on 16 vCPUs (AMD EPYC).", "rev-vdW-DF2 single point on a slab in our DFT code, with a search for lower electronic states, 3 runs (64 to 77 atoms): 12 to 220 s each on 16 vCPUs (AMD EPYC).", "r²SCAN+rVV10 single point on a slab in our DFT code, with a search for lower electronic states, 2 runs (64 to 77 atoms): 68 to 175 s each on 16 vCPUs (AMD EPYC).", "optB88-vdW single point on a slab in our DFT code, with a search for lower electronic states, 2 runs (64 to 77 atoms): 25 to 52 s each on 16 vCPUs (AMD EPYC).", "RPBE single point on a slab in our DFT code, with a search for lower electronic states, 2 runs (64 to 77 atoms): 17 to 28 s each on 16 vCPUs (AMD EPYC).", "searches for saddles and their ends with a learned potential, and not DFT (77 atoms): 10 s on one shared H100.", "rev-vdW-DF2 relaxation of a held top in our DFT code, with the learned potential PET-MAD choosing the steps (77 atoms): 47 s on 16 vCPUs (AMD EPYC).", "rev-vdW-DF2 force constants of an adsorbate by finite differences in our DFT code, 3 runs (77 atoms): 327 to 441 s each on 16 vCPUs (AMD EPYC)."]}